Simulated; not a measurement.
{"formula": "PuCoGa", "space_group": "P-62m", "property": "magnetic ground state among collinear orders", "method": {"name": "r²SCAN", "program": "dft", "known_error": "On compounds of Ce, Yb and the actinides in our tests, it told rightly whether a magnet has a net moment or is an antiferromagnet in 29 of 41, and gave moments to 30 of 43 that have no magnetic order."}, "notes": ["The moments are spins alone, and a site's is that within a sphere whose radius is about 0.4 of its atom's shortest bond.", "A label such as Co1 counts that element's sites, in the structure's order.", "The values with spin–orbit coupling rest on a further run, with no atom moved and the spins started along c. All the others leave it out.", "The polarisation is averaged over about 0.1 eV.", "Moments that are too large can reverse the polarisation's sign, as they do in iron.", "r²SCAN puts the magnetic metals Cr, Fe and Co too low in energy beside many of their compounds, so one that has been made can seem unstable, most of all where that element is among its competing phases.", "A partly filled 5f shell has several states in r²SCAN, and a calculation can end in one that is up to 0.1 eV per atom above the lowest, with another gap and another ranking of the magnetic orders. In our tests, r²SCAN's volumes for metals with moments on plutonium ran from 6% too small to 10% too large.", "The moments on plutonium are the spins alone, without the orbital moment, which opposes the spin and is usually as large or larger. The real moments on plutonium, and their order, may be quite different, and in many such metals they vanish. With five 5f electrons plutonium's real moment is about 1 μB at most, and with six it is zero, so a larger spin here doesn't mean a larger real moment.", "In our tests r²SCAN made most magnetic metals' net moments too large, a few by over half. A weak moment can be several times too large, and even a large one may not be real.", "DFT can miss strong correlation in the 5f bands of plutonium, so the real states at the Fermi level may be quite different."], "caution": "Some of these results are doubtful; see the notes after them.", "values": {"magnetic_order": "ferrimagnetic", "kind_of_order_is_decided_in_this_method": true, "net_moment_μB_per_formula_unit": 4.34, "magnetisation_T": 0.97, "site_moments_μB": {"Pu": 4.65, "Co1": -0.55, "Co2": -1.26}, "spin_polarisation_at_fermi_level_percent": 48, "with_spin_orbit": {"sizes_of_spin_moments_μB": {"Pu": 4.38, "Co": {"from": 0.51, "to": 1.21}}, "net_spin_moment_μB_per_formula_unit": 4.07}, "without_it_on_the_same_k_points": {"sizes_of_spin_moments_μB": {"Pu": 4.65, "Co": {"from": 0.57, "to": 1.26}}, "net_spin_moment_μB_per_formula_unit": 4.33}, "list_of_orders": [{"order": "parallel spins on Pu with Co1 and Co2 opposed", "energy_meV_per_magnetic_atom": 0}, {"order": "spins opposed in 2/3 of the Pu–Pu pairs at 3.52 Å and all at 3.87 Å", "energy_meV_per_magnetic_atom": 23}, {"order": "spins opposed in 2/3 of the Pu–Pu pairs at 3.52 Å and none at 3.87 Å", "energy_meV_per_magnetic_atom": 46}, {"order": "spins opposed in none of the Pu–Pu pairs at 3.52 Å and all at 3.87 Å", "energy_meV_per_magnetic_atom": 81}]}, "structure": {"cell": {"a": 6.713, "c": 3.989}, "sites": [["Pu", "3f", 0.4196, 0, 0], ["Co", "1a", 0, 0, 0], ["Co", "2d", "1/3", "2/3", 0.5], ["Ga", "3g", 0.7664, 0, 0.5]], "relaxed_in": "r²SCAN", "starting_structure": "a calculated one from the Open Quantum Materials Database"}, "ground_state": {"method": "r²SCAN", "program": "dft", "energy_above_hull_meV_per_atom": 20}, "notes_on_the_results": {"notes": ["By their coarse meshes of k-points, the list's energies can be several meV off.", "The crystal lies 20 meV per atom above another structure of this formula, one built by analogy with a form of CeCoGa, in space group C2/m.", "Spins are opposed in all of the Co1–Pu pairs at 2.82 Å and in all of the Co2–Pu pairs at 2.83 Å.", "This is the lowest state found from 11 collinear starts. The list's distances and energies, per Pu or Co atom, are from rougher runs with fewer k-points, on the structure to which parallel spins first relaxed. With the two compared states relaxed and with the full k-points, the best other state whose large spins aren't parallel lies 13.1 meV per Pu or Co atom higher. The list leaves out further states, from +33 up.", "Parallel spins gain 13.6 meV per Pu or Co atom by a distortion that changes the crystal's symmetry, to which an opposed order led, and the comparison allows for that. Much of that gain may come from another filling of the f orbitals, and not from the atoms' moves.", "A distortion to a lower symmetry strains the crystal by up to 0.8% and shifts atoms by up to 0.06 Å, which is averaged out in the structure that is given."]}}